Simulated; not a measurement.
{"formula": "Y3Ag3Al8", "space_group": "Immm", "property": "Bader charges", "method": {"name": "r²SCAN, with Bader's analysis of the density", "program": "our DFT code", "known_error": "In our tests on over 100 crystals, our DFT code's and VASP's mean charges of an element differed by 0.01 e in the median, and by about 0.3 e at most, in perchlorates, where our DFT code's match a calculation with all the electrons."}, "notes": ["Sites are numbered by element in the order of the structure's list, and are given only where an element's atoms differ by 0.05 e or more.", "A Bader charge is not an oxidation state: in a salt it's usually smaller, and in an alloy it also counts how the atoms share the space.", "Our own script averages the atoms' charges, and gives any maximum of the density on a bond between two like atoms of a non-metal or metalloid to those atoms.", "Electrons between the atoms, as in an electride, count as an atom's unless the density has a maximum there."], "structure": {"cell": {"a": 4.387, "b": 9.695, "c": 12.72}, "sites": [["Y", "2a", 0, 0, 0], ["Y", "4i", 0, 0, 0.2976], ["Ag", "2d", 0.5, 0, 0.5], ["Ag", "4h", 0, 0.1988, 0.5], ["Al", "8l", 0, 0.2836, 0.1344], ["Al", "8l", 0, 0.366, 0.3407]], "relaxed_in": "r²SCAN", "starting_structure": "a calculated one from the Alexandria database"}, "values": {"mean_charges_e": {"Y": 1.55, "Ag": -1.24, "Al": -0.12}, "charges_of_unlike_sites_e": {"Ag1": -0.99, "Ag2": -1.36, "Al1": 0.05, "Al2": -0.28}, "mean_basin_volumes_Å3": {"Y": 16.6, "Ag": 23.8, "Al": 18.7}}, "ground_state": {"method": "r²SCAN", "program": "our DFT code", "energy_above_hull_meV_per_atom": 24, "magnetic_order": "none"}, "run_times": {"this_property": ["Our DFT code, r²SCAN single point with Bader charges (14 atoms, 375 k-points): 21 s on 16 vCPUs (AMD EPYC)."]}}